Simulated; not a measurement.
{"series": "interstitial H in a stack of SiO₂ on Si(111), by its depth at interface 2, Si(111) under SiO₂", "what_changes": "its depth, and with it the local bonds and strain, and the potential of any built-in field, which in a glass is an accident of this small cell", "about": "These values are gathered from the members' own records, and the series may have further members that aren't given here. A pair of members is compared in the methods that have both. The methods disagree on it if two put it in opposite orders, each by more than any stated margin, and it's otherwise too close to tell if one is within that margin. Signs are counted likewise. A percentage is null where the mean size is within the margin. Agreement between methods doesn't show that they're right.", "quantities": [{"quantity": "the formation energy of charge +1, in eV, with atoms exchanged with their elements and the Fermi level at the valence edge of Si", "methods_and_checks": ["Plane-wave PAW DFT, with waves that fade out about a cutoff of 510 eV and end at 561, the one k-point (¼, ¼, ¼) and 0.01 eV of Gaussian smearing. The meta-GGA r²SCAN and the screened hybrid HSE06 each relaxed all the atoms, at a fixed lattice. Each cell is a periodic stack of 200 to 350 atoms or so, and a charge's images are corrected for in a model of layered dielectrics. Each charge has the lowest form that a search found near that site with the charge kept at the defect. Where a level lies outside the stack's gap, one of its charges is only metastable, and may lie several eV over a form that gives its carrier to the bands. A layer's band edges are calculated apart, in the same functional on a k-mesh, and lined up by the potential at its inner atoms. They are the bulk material's, and lack a thin layer's confinement, though a monolayer's are those of the lone sheet. A crystal's have r²SCAN's shift from spin–orbit coupling, which nothing else has, and a glass's lie in the tails of its bands. Against 10 measured levels of dangling bonds at Si and SiC under SiO₂, HSE06 was 0.58 eV off on average (28% of the gap). That failed our check, as it did no better between like cases than predicting no change. On Si its +1/0 levels were on average 0.31 eV too low (28%), and its 0/−1 levels 0.13 eV too high (12%). On SiC those of a C adatom over a second-layer C, which may not be the measured centre, were 2.01 eV too high (62%). Against 46 measured levels of main-group defects in bulk crystals, placed in the middle of such stacks' channels, HSE06 gave a value for 43, and was 0.13 eV off on average (7% of the gap). That missed our marks, but beat predicting no change between like cases. Against 24 measured levels of transition metals placed likewise, HSE06 was 0.18 eV off on average (13% of the gap). That passed our check. Against 9 measured levels in insulators, which are less surely assigned, HSE06 gave a value for 7, and was 0.54 eV off on average (8% of the insulator's calculated gap), mostly too low. That missed our marks, but beat predicting no change between like cases. Against 36 measured valence offsets at insulators, HSE06 was 0.73 eV off on average (36% of their size), mostly too low. That missed our marks, but beat predicting no change between like cases. HSE06's isotropic hyperfine couplings were a median of 22% from 9 measured ones. That missed our marks, but beat predicting no change between like cases."], "members": [{"member": "5.1 Å into the amorphous SiO₂ from interface 1, Si(111) under SiO₂ (started beside O251)", "HSE06": 0.89, "HISS": 0.74, "r²SCAN": 1.22}, {"member": "1.4 Å into the amorphous SiO₂ from interface 2, Si(111) under SiO₂ (started beside O272)", "note": "In HSE06's charge 0 and −1 one of the stack's own H atoms has left its bond (Si9–H148) to form H₂, which makes another defect. Its energy and levels include that reaction.", "HSE06": 0.45, "HISS": 0.3, "r²SCAN": 0.78}, {"member": "1.2 Å into the amorphous SiO₂ from interface 2, Si(111) under SiO₂ (started beside Si4)", "note": "In charge +1 the atoms ended in different forms in HSE06 and r²SCAN, so part of their difference is one of structure. In HSE06's charge 0 the defect's rebonding has left Si18 short of a bond, about 5 Å away and 1.7 Å into the Si from interface 2, Si(111) under SiO₂. In charge 0 an unpaired electron is centred there. A carrier on such an atom counts as staying at the defect, but the place given and the model of the images don't follow it there. ", "HSE06": 0.63, "HISS": 0.5, "r²SCAN": 0.85}, {"member": "0.7 Å into the Si from interface 2, Si(111) under SiO₂ (started beside O237)", "HSE06": 0.53, "HISS": 0.35, "r²SCAN": 0.74}, {"member": "0.7 Å into the Si from interface 2, Si(111) under SiO₂ (started beside O198)", "HSE06": 0.53, "HISS": 0.35, "r²SCAN": 0.74}, {"member": "2.6 Å into the Si from interface 2, Si(111) under SiO₂ (started beside Si31)", "HSE06": 0.88, "HISS": 0.71}, {"member": "9.0 Å into the Si from interface 2, Si(111) under SiO₂ (started beside Si64)", "HSE06": 0.86, "HISS": 0.7, "r²SCAN": 1.06}]}, {"quantity": "the level +1/−1, in eV over the valence edge of Si", "methods_and_checks": ["Plane-wave PAW DFT, with waves that fade out about a cutoff of 510 eV and end at 561, the one k-point (¼, ¼, ¼) and 0.01 eV of Gaussian smearing. The meta-GGA r²SCAN and the screened hybrid HSE06 each relaxed all the atoms, at a fixed lattice. Each cell is a periodic stack of 200 to 350 atoms or so, and a charge's images are corrected for in a model of layered dielectrics. Each charge has the lowest form that a search found near that site with the charge kept at the defect. Where a level lies outside the stack's gap, one of its charges is only metastable, and may lie several eV over a form that gives its carrier to the bands. A layer's band edges are calculated apart, in the same functional on a k-mesh, and lined up by the potential at its inner atoms. They are the bulk material's, and lack a thin layer's confinement, though a monolayer's are those of the lone sheet. A crystal's have r²SCAN's shift from spin–orbit coupling, which nothing else has, and a glass's lie in the tails of its bands. Against 10 measured levels of dangling bonds at Si and SiC under SiO₂, HSE06 was 0.58 eV off on average (28% of the gap). That failed our check, as it did no better between like cases than predicting no change. On Si its +1/0 levels were on average 0.31 eV too low (28%), and its 0/−1 levels 0.13 eV too high (12%). On SiC those of a C adatom over a second-layer C, which may not be the measured centre, were 2.01 eV too high (62%). Against 46 measured levels of main-group defects in bulk crystals, placed in the middle of such stacks' channels, HSE06 gave a value for 43, and was 0.13 eV off on average (7% of the gap). That missed our marks, but beat predicting no change between like cases. Against 24 measured levels of transition metals placed likewise, HSE06 was 0.18 eV off on average (13% of the gap). That passed our check. Against 9 measured levels in insulators, which are less surely assigned, HSE06 gave a value for 7, and was 0.54 eV off on average (8% of the insulator's calculated gap), mostly too low. That missed our marks, but beat predicting no change between like cases. Against 36 measured valence offsets at insulators, HSE06 was 0.73 eV off on average (36% of their size), mostly too low. That missed our marks, but beat predicting no change between like cases. HSE06's isotropic hyperfine couplings were a median of 22% from 9 measured ones. That missed our marks, but beat predicting no change between like cases."], "members": [{"member": "in charge +1, 5.1 Å into the amorphous SiO₂ from interface 1, Si(111) under SiO₂; in charge −1, 6.0 Å into the amorphous SiO₂ from interface 2, Si(111) under SiO₂ (started beside O251)", "HSE06": 1.12, "HISS": 1.4, "TASK": 0.64, "r²SCAN": 0.74}, {"member": "in charge +1, 1.2 Å into the amorphous SiO₂ from interface 2, Si(111) under SiO₂; in charge −1, 0.6 Å into the amorphous SiO₂ from interface 2, Si(111) under SiO₂ (started beside Si4)", "note": "In charge +1 the atoms ended in different forms in HSE06 and r²SCAN, so part of their difference is one of structure. In HSE06's charge 0 the defect's rebonding has left Si18 short of a bond, about 5 Å away and 1.7 Å into the Si from interface 2, Si(111) under SiO₂. In charge 0 an unpaired electron is centred there. A carrier on such an atom counts as staying at the defect, but the place given and the model of the images don't follow it there. ", "HSE06": 0.73, "HISS": 0.95, "TASK": 0.31, "r²SCAN": 0.44}, {"member": "in charge +1, 0.7 Å into the Si from interface 2, Si(111) under SiO₂; in charge −1, 0.6 Å into the amorphous SiO₂ from interface 2, Si(111) under SiO₂ (started beside O237)", "HSE06": 0.89, "HISS": 1.14, "TASK": 0.65, "r²SCAN": 0.64}, {"member": "in charge +1, 0.7 Å into the Si from interface 2, Si(111) under SiO₂; in charge −1, 0.5 Å into the amorphous SiO₂ from interface 2, Si(111) under SiO₂ (started beside O198)", "HSE06": 0.9, "HISS": 1.15, "TASK": 0.66, "r²SCAN": 0.63}, {"member": "in charge +1, 2.6 Å into the Si from interface 2, Si(111) under SiO₂; in charge −1, 3.0 Å into the Si from interface 2, Si(111) under SiO₂ (started beside Si31)", "HSE06": 0.77, "TASK": 0.62, "r²SCAN": 0.56}, {"member": "in charge +1, 9.0 Å into the Si from interface 2, Si(111) under SiO₂; in charge −1, 8.5 Å into the Si from interface 2, Si(111) under SiO₂ (started beside Si64)", "HSE06": 0.81, "HISS": 1.08, "TASK": 0.66}]}, {"quantity": "the level +1/0, in eV over the valence edge of Si", "methods_and_checks": ["Plane-wave PAW DFT, with waves that fade out about a cutoff of 510 eV and end at 561, the one k-point (¼, ¼, ¼) and 0.01 eV of Gaussian smearing. The meta-GGA r²SCAN and the screened hybrid HSE06 each relaxed all the atoms, at a fixed lattice. Each cell is a periodic stack of 200 to 350 atoms or so, and a charge's images are corrected for in a model of layered dielectrics. Each charge has the lowest form that a search found near that site with the charge kept at the defect. Where a level lies outside the stack's gap, one of its charges is only metastable, and may lie several eV over a form that gives its carrier to the bands. A layer's band edges are calculated apart, in the same functional on a k-mesh, and lined up by the potential at its inner atoms. They are the bulk material's, and lack a thin layer's confinement, though a monolayer's are those of the lone sheet. A crystal's have r²SCAN's shift from spin–orbit coupling, which nothing else has, and a glass's lie in the tails of its bands. Against 10 measured levels of dangling bonds at Si and SiC under SiO₂, HSE06 was 0.58 eV off on average (28% of the gap). That failed our check, as it did no better between like cases than predicting no change. On Si its +1/0 levels were on average 0.31 eV too low (28%), and its 0/−1 levels 0.13 eV too high (12%). On SiC those of a C adatom over a second-layer C, which may not be the measured centre, were 2.01 eV too high (62%). Against 46 measured levels of main-group defects in bulk crystals, placed in the middle of such stacks' channels, HSE06 gave a value for 43, and was 0.13 eV off on average (7% of the gap). That missed our marks, but beat predicting no change between like cases. Against 24 measured levels of transition metals placed likewise, HSE06 was 0.18 eV off on average (13% of the gap). That passed our check. Against 9 measured levels in insulators, which are less surely assigned, HSE06 gave a value for 7, and was 0.54 eV off on average (8% of the insulator's calculated gap), mostly too low. That missed our marks, but beat predicting no change between like cases. Against 36 measured valence offsets at insulators, HSE06 was 0.73 eV off on average (36% of their size), mostly too low. That missed our marks, but beat predicting no change between like cases. HSE06's isotropic hyperfine couplings were a median of 22% from 9 measured ones. That missed our marks, but beat predicting no change between like cases."], "members": [{"member": "in charge +1, 5.1 Å into the amorphous SiO₂ from interface 1, Si(111) under SiO₂; in charge 0, 5.3 Å into the amorphous SiO₂ from interface 2, Si(111) under SiO₂ (started beside O251)", "note": "In HSE06 these two charges are never the lowest together.", "HSE06": 1.51, "HISS": 1.63, "TASK": 1.17, "r²SCAN": 1.09}, {"member": "in charge +1, 1.4 Å into the amorphous SiO₂ from interface 2, Si(111) under SiO₂; in charge 0, 2.0 Å into the amorphous SiO₂ from interface 2, Si(111) under SiO₂ (started beside O272)", "note": "In HSE06's charge 0 and −1 one of the stack's own H atoms has left its bond (Si9–H148) to form H₂, which makes another defect. Its energy and levels include that reaction.", "HSE06": 0.86, "HISS": 1.04, "TASK": 0.03, "r²SCAN": 0.42}, {"member": "in charge +1, 1.2 Å into the amorphous SiO₂ from interface 2, Si(111) under SiO₂; in charge 0, 0.8 Å into the amorphous SiO₂ from interface 2, Si(111) under SiO₂ (started beside Si4)", "note": "In HSE06 these two charges are never the lowest together. In charge +1 the atoms ended in different forms in HSE06 and r²SCAN, so part of their difference is one of structure. In HSE06's charge 0 the defect's rebonding has left Si18 short of a bond, about 5 Å away and 1.7 Å into the Si from interface 2, Si(111) under SiO₂. In charge 0 an unpaired electron is centred there. A carrier on such an atom counts as staying at the defect, but the place given and the model of the images don't follow it there. ", "HSE06": 0.74, "HISS": 0.88, "TASK": 0.17, "r²SCAN": 0.37}, {"member": "in charge +1, 0.7 Å into the Si from interface 2, Si(111) under SiO₂; in charge 0, 0.1 Å into the amorphous SiO₂ from interface 2, Si(111) under SiO₂ (started beside O237)", "note": "In HSE06 these two charges are never the lowest together.", "HSE06": 0.94, "HISS": 1.13, "TASK": 0.7, "r²SCAN": 0.65}, {"member": "in charge +1, 0.7 Å into the Si from interface 2, Si(111) under SiO₂; in charge 0, 0.1 Å into the amorphous SiO₂ from interface 2, Si(111) under SiO₂ (started beside O198)", "note": "In HSE06 these two charges are never the lowest together.", "HSE06": 0.94, "HISS": 1.13, "TASK": 0.71, "r²SCAN": 0.66}, {"member": "in charge +1, 2.6 Å into the Si from interface 2, Si(111) under SiO₂; in charge 0, 2.5 Å into the Si from interface 2, Si(111) under SiO₂ (started beside Si31)", "note": "In HSE06 these two charges are never the lowest together.", "HSE06": 0.93, "HISS": 1.17, "TASK": 0.61}, {"member": "in charge +1, 9.0 Å into the Si from interface 2, Si(111) under SiO₂; in charge 0, 9.0 Å into the Si from interface 2, Si(111) under SiO₂ (started beside Si64)", "note": "In HSE06 these two charges are never the lowest together.", "HSE06": 0.98, "HISS": 1.25, "TASK": 0.75, "r²SCAN": 0.65}]}, {"quantity": "the formation energy of charge −1, in eV, with atoms exchanged with their elements and the Fermi level at the valence edge of Si", "methods_and_checks": ["Plane-wave PAW DFT, with waves that fade out about a cutoff of 510 eV and end at 561, the one k-point (¼, ¼, ¼) and 0.01 eV of Gaussian smearing. The meta-GGA r²SCAN and the screened hybrid HSE06 each relaxed all the atoms, at a fixed lattice. Each cell is a periodic stack of 200 to 350 atoms or so, and a charge's images are corrected for in a model of layered dielectrics. Each charge has the lowest form that a search found near that site with the charge kept at the defect. Where a level lies outside the stack's gap, one of its charges is only metastable, and may lie several eV over a form that gives its carrier to the bands. A layer's band edges are calculated apart, in the same functional on a k-mesh, and lined up by the potential at its inner atoms. They are the bulk material's, and lack a thin layer's confinement, though a monolayer's are those of the lone sheet. A crystal's have r²SCAN's shift from spin–orbit coupling, which nothing else has, and a glass's lie in the tails of its bands. Against 10 measured levels of dangling bonds at Si and SiC under SiO₂, HSE06 was 0.58 eV off on average (28% of the gap). That failed our check, as it did no better between like cases than predicting no change. On Si its +1/0 levels were on average 0.31 eV too low (28%), and its 0/−1 levels 0.13 eV too high (12%). On SiC those of a C adatom over a second-layer C, which may not be the measured centre, were 2.01 eV too high (62%). Against 46 measured levels of main-group defects in bulk crystals, placed in the middle of such stacks' channels, HSE06 gave a value for 43, and was 0.13 eV off on average (7% of the gap). That missed our marks, but beat predicting no change between like cases. Against 24 measured levels of transition metals placed likewise, HSE06 was 0.18 eV off on average (13% of the gap). That passed our check. Against 9 measured levels in insulators, which are less surely assigned, HSE06 gave a value for 7, and was 0.54 eV off on average (8% of the insulator's calculated gap), mostly too low. That missed our marks, but beat predicting no change between like cases. Against 36 measured valence offsets at insulators, HSE06 was 0.73 eV off on average (36% of their size), mostly too low. That missed our marks, but beat predicting no change between like cases. HSE06's isotropic hyperfine couplings were a median of 22% from 9 measured ones. That missed our marks, but beat predicting no change between like cases."], "members": [{"member": "6.0 Å into the amorphous SiO₂ from interface 2, Si(111) under SiO₂ (started beside O251)", "HSE06": 3.13, "HISS": 3.54, "r²SCAN": 2.71}, {"member": "2.4 Å into the amorphous SiO₂ from interface 2, Si(111) under SiO₂ (started beside O272)", "note": "In HSE06's charge 0 and −1 one of the stack's own H atoms has left its bond (Si9–H148) to form H₂, which makes another defect. Its energy and levels include that reaction.", "HSE06": 2.32, "HISS": 2.68, "r²SCAN": 1.96}, {"member": "0.6 Å into the amorphous SiO₂ from interface 2, Si(111) under SiO₂ (started beside O237)", "HSE06": 2.32, "HISS": 2.64, "r²SCAN": 2.02}, {"member": "0.6 Å into the amorphous SiO₂ from interface 2, Si(111) under SiO₂ (started beside Si4)", "note": "In charge +1 the atoms ended in different forms in HSE06 and r²SCAN, so part of their difference is one of structure. In HSE06's charge 0 the defect's rebonding has left Si18 short of a bond, about 5 Å away and 1.7 Å into the Si from interface 2, Si(111) under SiO₂. In charge 0 an unpaired electron is centred there. A carrier on such an atom counts as staying at the defect, but the place given and the model of the images don't follow it there. ", "HSE06": 2.1, "HISS": 2.4, "r²SCAN": 1.73}, {"member": "0.5 Å into the amorphous SiO₂ from interface 2, Si(111) under SiO₂ (started beside O198)", "HSE06": 2.33, "HISS": 2.66, "r²SCAN": 2.0}, {"member": "3.0 Å into the Si from interface 2, Si(111) under SiO₂ (started beside Si31)", "HSE06": 2.43, "HISS": 2.8, "r²SCAN": 2.17}, {"member": "8.5 Å into the Si from interface 2, Si(111) under SiO₂ (started beside Si64)", "HSE06": 2.48, "HISS": 2.86, "r²SCAN": 2.23}], "agreement": {"margin": 0.05, "all methods": {"on_each_member's_sign": {"agree": 7, "disagree": 0}, "on_each_pair's_order": {"agree": 17, "disagree": 0, "too_close_to_tell": 4}}, "HISS against HSE06": {"on_each_member's_sign": {"agree": 7, "disagree": 0}, "on_each_pair's_order": {"agree": 17, "disagree": 0, "too_close_to_tell": 4}, "mean_difference": 0.353, "mean_absolute_difference_as_percent_of_the_mean_size": 14.4, "mean_absolute_difference_in_changes_between_members_as_percent_of_their_mean_size": 13.9}, "r²SCAN against HSE06": {"on_each_member's_sign": {"agree": 7, "disagree": 0}, "on_each_pair's_order": {"agree": 17, "disagree": 0, "too_close_to_tell": 4}, "mean_difference": -0.327, "mean_absolute_difference_as_percent_of_the_mean_size": 13.4, "mean_absolute_difference_in_changes_between_members_as_percent_of_their_mean_size": 22.4}}}, {"quantity": "the level 0/−1, in eV over the valence edge of Si", "methods_and_checks": ["Plane-wave PAW DFT, with waves that fade out about a cutoff of 510 eV and end at 561, the one k-point (¼, ¼, ¼) and 0.01 eV of Gaussian smearing. The meta-GGA r²SCAN and the screened hybrid HSE06 each relaxed all the atoms, at a fixed lattice. Each cell is a periodic stack of 200 to 350 atoms or so, and a charge's images are corrected for in a model of layered dielectrics. Each charge has the lowest form that a search found near that site with the charge kept at the defect. Where a level lies outside the stack's gap, one of its charges is only metastable, and may lie several eV over a form that gives its carrier to the bands. A layer's band edges are calculated apart, in the same functional on a k-mesh, and lined up by the potential at its inner atoms. They are the bulk material's, and lack a thin layer's confinement, though a monolayer's are those of the lone sheet. A crystal's have r²SCAN's shift from spin–orbit coupling, which nothing else has, and a glass's lie in the tails of its bands. Against 10 measured levels of dangling bonds at Si and SiC under SiO₂, HSE06 was 0.58 eV off on average (28% of the gap). That failed our check, as it did no better between like cases than predicting no change. On Si its +1/0 levels were on average 0.31 eV too low (28%), and its 0/−1 levels 0.13 eV too high (12%). On SiC those of a C adatom over a second-layer C, which may not be the measured centre, were 2.01 eV too high (62%). Against 46 measured levels of main-group defects in bulk crystals, placed in the middle of such stacks' channels, HSE06 gave a value for 43, and was 0.13 eV off on average (7% of the gap). That missed our marks, but beat predicting no change between like cases. Against 24 measured levels of transition metals placed likewise, HSE06 was 0.18 eV off on average (13% of the gap). That passed our check. Against 9 measured levels in insulators, which are less surely assigned, HSE06 gave a value for 7, and was 0.54 eV off on average (8% of the insulator's calculated gap), mostly too low. That missed our marks, but beat predicting no change between like cases. Against 36 measured valence offsets at insulators, HSE06 was 0.73 eV off on average (36% of their size), mostly too low. That missed our marks, but beat predicting no change between like cases. HSE06's isotropic hyperfine couplings were a median of 22% from 9 measured ones. That missed our marks, but beat predicting no change between like cases."], "members": [{"member": "in charge 0, 5.3 Å into the amorphous SiO₂ from interface 2, Si(111) under SiO₂; in charge −1, 6.0 Å into the amorphous SiO₂ from interface 2, Si(111) under SiO₂ (started beside O251)", "note": "In HSE06 these two charges are never the lowest together.", "HSE06": 0.73, "HISS": 1.16, "TASK": 0.1, "r²SCAN": 0.4}, {"member": "in charge 0, 2.0 Å into the amorphous SiO₂ from interface 2, Si(111) under SiO₂; in charge −1, 2.4 Å into the amorphous SiO₂ from interface 2, Si(111) under SiO₂ (started beside O272)", "note": "In HSE06's charge 0 and −1 one of the stack's own H atoms has left its bond (Si9–H148) to form H₂, which makes another defect. Its energy and levels include that reaction.", "HSE06": 1.01, "HISS": 1.34, "TASK": 0.87, "r²SCAN": 0.76}, {"member": "in charge 0, 0.8 Å into the amorphous SiO₂ from interface 2, Si(111) under SiO₂; in charge −1, 0.6 Å into the amorphous SiO₂ from interface 2, Si(111) under SiO₂ (started beside Si4)", "note": "In HSE06 these two charges are never the lowest together. In charge +1 the atoms ended in different forms in HSE06 and r²SCAN, so part of their difference is one of structure. In HSE06's charge 0 the defect's rebonding has left Si18 short of a bond, about 5 Å away and 1.7 Å into the Si from interface 2, Si(111) under SiO₂. In charge 0 an unpaired electron is centred there. A carrier on such an atom counts as staying at the defect, but the place given and the model of the images don't follow it there. ", "HSE06": 0.73, "HISS": 1.02, "TASK": 0.44, "r²SCAN": 0.52}, {"member": "in charge 0, 0.1 Å into the amorphous SiO₂ from interface 2, Si(111) under SiO₂; in charge −1, 0.6 Å into the amorphous SiO₂ from interface 2, Si(111) under SiO₂ (started beside O237)", "note": "In HSE06 these two charges are never the lowest together.", "HSE06": 0.85, "HISS": 1.16, "TASK": 0.61, "r²SCAN": 0.62}, {"member": "in charge 0, 0.1 Å into the amorphous SiO₂ from interface 2, Si(111) under SiO₂; in charge −1, 0.5 Å into the amorphous SiO₂ from interface 2, Si(111) under SiO₂ (started beside O198)", "note": "In HSE06 these two charges are never the lowest together.", "HSE06": 0.86, "HISS": 1.18, "TASK": 0.61, "r²SCAN": 0.6}, {"member": "in charge 0, 2.5 Å into the Si from interface 2, Si(111) under SiO₂; in charge −1, 3.0 Å into the Si from interface 2, Si(111) under SiO₂ (started beside Si31)", "note": "In HSE06 these two charges are never the lowest together.", "HSE06": 0.62, "HISS": 0.92, "TASK": 0.64, "r²SCAN": 0.53}, {"member": "in charge 0, 9.0 Å into the Si from interface 2, Si(111) under SiO₂; in charge −1, 8.5 Å into the Si from interface 2, Si(111) under SiO₂ (started beside Si64)", "note": "In HSE06 these two charges are never the lowest together.", "HSE06": 0.64, "HISS": 0.92, "TASK": 0.57, "r²SCAN": 0.52}], "agreement": {"margin": 0.05, "HISS against HSE06": {"on_each_member's_sign": {"agree": 7, "disagree": 0}, "on_each_pair's_order": {"agree": 16, "disagree": 0, "too_close_to_tell": 5}, "mean_difference": 0.323, "mean_absolute_difference_as_percent_of_the_mean_size": 41.5, "mean_absolute_difference_in_changes_between_members_as_percent_of_their_mean_size": 31.8}, "TASK against HSE06": {"on_each_member's_sign": {"agree": 7, "disagree": 0}, "on_each_pair's_order": {"agree": 10, "disagree": 4, "too_close_to_tell": 7}, "mean_difference": -0.229, "mean_absolute_difference_as_percent_of_the_mean_size": 30.1, "mean_absolute_difference_in_changes_between_members_as_percent_of_their_mean_size": 144.5}, "r²SCAN against HSE06": {"on_each_member's_sign": {"agree": 7, "disagree": 0}, "on_each_pair's_order": {"agree": 14, "disagree": 2, "too_close_to_tell": 5}, "mean_difference": -0.213, "mean_absolute_difference_as_percent_of_the_mean_size": 27.4, "mean_absolute_difference_in_changes_between_members_as_percent_of_their_mean_size": 60.1}}}, {"quantity": "the formation energy of charge 0, in eV, with atoms exchanged with their elements", "methods_and_checks": ["Plane-wave PAW DFT, with waves that fade out about a cutoff of 510 eV and end at 561, the one k-point (¼, ¼, ¼) and 0.01 eV of Gaussian smearing. The meta-GGA r²SCAN and the screened hybrid HSE06 each relaxed all the atoms, at a fixed lattice. Each cell is a periodic stack of 200 to 350 atoms or so, and a charge's images are corrected for in a model of layered dielectrics. Each charge has the lowest form that a search found near that site with the charge kept at the defect. Where a level lies outside the stack's gap, one of its charges is only metastable, and may lie several eV over a form that gives its carrier to the bands. A layer's band edges are calculated apart, in the same functional on a k-mesh, and lined up by the potential at its inner atoms. They are the bulk material's, and lack a thin layer's confinement, though a monolayer's are those of the lone sheet. A crystal's have r²SCAN's shift from spin–orbit coupling, which nothing else has, and a glass's lie in the tails of its bands. Against 10 measured levels of dangling bonds at Si and SiC under SiO₂, HSE06 was 0.58 eV off on average (28% of the gap). That failed our check, as it did no better between like cases than predicting no change. On Si its +1/0 levels were on average 0.31 eV too low (28%), and its 0/−1 levels 0.13 eV too high (12%). On SiC those of a C adatom over a second-layer C, which may not be the measured centre, were 2.01 eV too high (62%). Against 46 measured levels of main-group defects in bulk crystals, placed in the middle of such stacks' channels, HSE06 gave a value for 43, and was 0.13 eV off on average (7% of the gap). That missed our marks, but beat predicting no change between like cases. Against 24 measured levels of transition metals placed likewise, HSE06 was 0.18 eV off on average (13% of the gap). That passed our check. Against 9 measured levels in insulators, which are less surely assigned, HSE06 gave a value for 7, and was 0.54 eV off on average (8% of the insulator's calculated gap), mostly too low. That missed our marks, but beat predicting no change between like cases. Against 36 measured valence offsets at insulators, HSE06 was 0.73 eV off on average (36% of their size), mostly too low. That missed our marks, but beat predicting no change between like cases. HSE06's isotropic hyperfine couplings were a median of 22% from 9 measured ones. That missed our marks, but beat predicting no change between like cases."], "members": [{"member": "5.3 Å into the amorphous SiO₂ from interface 2, Si(111) under SiO₂ (started beside O251)", "HSE06": 2.4, "HISS": 2.38, "r²SCAN": 2.31}, {"member": "2.0 Å into the amorphous SiO₂ from interface 2, Si(111) under SiO₂ (started beside O272)", "note": "In HSE06's charge 0 and −1 one of the stack's own H atoms has left its bond (Si9–H148) to form H₂, which makes another defect. Its energy and levels include that reaction.", "HSE06": 1.31, "HISS": 1.34, "r²SCAN": 1.2}, {"member": "0.8 Å into the amorphous SiO₂ from interface 2, Si(111) under SiO₂ (started beside Si4)", "note": "In charge +1 the atoms ended in different forms in HSE06 and r²SCAN, so part of their difference is one of structure. In HSE06's charge 0 the defect's rebonding has left Si18 short of a bond, about 5 Å away and 1.7 Å into the Si from interface 2, Si(111) under SiO₂. In charge 0 an unpaired electron is centred there. A carrier on such an atom counts as staying at the defect, but the place given and the model of the images don't follow it there. ", "HSE06": 1.36, "HISS": 1.38, "r²SCAN": 1.22}, {"member": "0.1 Å into the amorphous SiO₂ from interface 2, Si(111) under SiO₂ (started beside O237)", "HSE06": 1.47, "HISS": 1.48, "r²SCAN": 1.4}, {"member": "0.1 Å into the amorphous SiO₂ from interface 2, Si(111) under SiO₂ (started beside O198)", "HSE06": 1.47, "HISS": 1.48, "r²SCAN": 1.4}, {"member": "2.5 Å into the Si from interface 2, Si(111) under SiO₂ (started beside Si31)", "HSE06": 1.81, "HISS": 1.88, "r²SCAN": 1.64}, {"member": "9.0 Å into the Si from interface 2, Si(111) under SiO₂ (started beside Si64)", "HSE06": 1.84, "HISS": 1.94, "r²SCAN": 1.71}], "agreement": {"margin": 0.05, "all methods": {"on_each_member's_sign": {"agree": 7, "disagree": 0}, "on_each_pair's_order": {"agree": 18, "disagree": 0, "too_close_to_tell": 3}}, "HISS against HSE06": {"on_each_member's_sign": {"agree": 7, "disagree": 0}, "on_each_pair's_order": {"agree": 18, "disagree": 0, "too_close_to_tell": 3}, "mean_difference": 0.0314, "mean_absolute_difference_as_percent_of_the_mean_size": 2.2, "mean_absolute_difference_in_changes_between_members_as_percent_of_their_mean_size": 10.9}, "r²SCAN against HSE06": {"on_each_member's_sign": {"agree": 7, "disagree": 0}, "on_each_pair's_order": {"agree": 18, "disagree": 0, "too_close_to_tell": 3}, "mean_difference": -0.111, "mean_absolute_difference_as_percent_of_the_mean_size": 6.7, "mean_absolute_difference_in_changes_between_members_as_percent_of_their_mean_size": 10.5}}}]}